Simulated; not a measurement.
{"formula": "GdFeO3", "space_group": "Pnma", "property": "the optical frequencies, with the atoms that move in each", "method": {"name": "lattice dynamics at Γ, starting from the crystal as relaxed in PBEsol", "program": "our DFT code", "run_in": "PBEsol", "as_run": ["Our DFT code calculated the vibrations at Γ by perturbation theory in PBEsol, for the relaxed crystal, in its magnetic order and averaged over that order's domains."], "in_general": "The harmonic frequencies at the zone centre of the primitive cell are calculated in the ground state's own method and magnetic order, for a metal or an insulator. They leave out the longitudinal shift, anharmonicity and the rest of the zone, so they can't show that a crystal is stable. Against 15 or more crystals' measurements, r²SCAN's and HSE06's highest frequency was typically 2 or 3% off, more if soft. Our DFT code gives the force constants, or VASP the forces on displaced atoms, from which our own scripts take them. The scripts impose the crystal's symmetry and the acoustic sum rule, and find the modes."}, "notes": ["Our DFT code calculated the vibrations at Γ by perturbation theory in PBEsol, for the relaxed crystal, in its magnetic order and averaged over that order's domains."], "values": {"lowest_optical_vibration_at_Γ_in_cm⁻¹": 74, "highest_vibration_at_Γ_without_the_longitudinal_shift_in_cm⁻¹": 558}, "structure": {"cell": {"a": 5.615, "b": 7.566, "c": 5.27}, "sites": [["Gd", "4c", 0.0696, 0.25, 0.481], ["Fe", "4a", 0, 0, 0], ["O", "4c", 0.4662, 0.25, 0.6042], ["O", "8d", 0.1965, 0.5536, 0.6949]], "relaxed_in": "PBEsol", "starting_structure": "a measured one from the Crystallography Open Database"}, "notes_on_the_results": {"notes": ["Optical vibrations at Γ in cm⁻¹, each with the element that has the largest share of its kinetic energy: 74 (81% Gd), 82 (75% Gd), 90 (72% Gd), 103 (97% Gd), 107 (97% Gd), 125 (97% Gd), 134 (93% Gd), 135 (76% Fe), 141 (89% Gd), 149 (63% Fe), 152 (66% O), 155 (98% Gd), 160 (78% Fe), 166 (90% Fe), 167 (40% Fe), 186 (51% Fe), 200 (57% O), 205 (78% Fe), 208 (70% O), 246 (93% O), 247 (94% O), 254 (68% Fe), 263 (91% Fe), 265 (58% Fe), 271 (75% Fe), 274 (50% Fe), 285 (99% O), 300 (72% O), 304 (97% O), 305 (61% O), 314 (90% O), 317 (99% O), 322 (64% Fe), 322 (99% O), 328 (84% O), 335 (98% O), 342 (100% O), 355 (100% O), 356 (87% O), 367 (98% O), 390 (89% O), 391 (98% O), 440 (100% O), 459 (99% O), 461 (100% O), 464 (98% O), 466 (96% O), 467 (99% O), 488 (93% O), 490 (97% O), 501 (91% O), 508 (100% O), 510 (97% O), 511 (98% O), 514 (98% O), 523 (100% O), 558 (100% O). In a polar crystal these are the transverse frequencies.", "Each element's frequency in cm⁻¹, if one of its atoms moved in every primitive cell, all in step, with the other atoms held, as a root mean square over sites and directions: Gd 140, Fe 231 and O 389. The root mean square of all the frequencies at Γ, with the three acoustic ones as zero, is 324 cm⁻¹."]}, "run_times": {"this_calculation": ["Our DFT code, PBEsol DFPT Γ-point phonons with their ground state (20 atoms, 180 k-points, spin-polarised): 1.8 h on 16 vCPUs (AMD EPYC)."]}}